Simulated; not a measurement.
{"formula": "C12H16CaK2N12O16", "space_group": "C2/m", "property": "point defect", "of": {"defect": "O on N's site", "site": ["N", "4g", 0, 0.1489, 0]}, "method": {"name": "r²SCAN+rVV10 supercell at one k-point, searched from several starting structures in PBEsol, relaxed in VASP, given its energies by single points in our DFT code, corrected for its size, and set against HSE06's band edges", "program": "VASP 6.6.1 for the supercells' structures, with our DFT code for their energies, our DFT code for the band edges and the permittivity, and pydefect 0.10.1 for the correction", "known_error": "This sort of defect wasn't checked systematically, but donors' levels deeper than 0.1 eV were 0.4 eV from measured ones on average, and anion vacancies' 0.6 eV; formation energies were 0.5 eV off for Schottky and Frenkel pairs, nearly all in halides, and a like calculation of neutral oxygen vacancies was 0.8 eV off. All those tests but the oxygen vacancies' had VASP's energies for the supercells, and not our DFT code's. The cells weren't relaxed again in our DFT code, which would usually change the energies only slightly. A capture's relaxation and emission peak are more sensitive to that."}, "notes": ["Charges from +1 to −3 were calculated, in a supercell of 118 atoms whose images lie 10.5 Å apart. There, at one mean-value k-point, away from Γ, VASP relaxed 20 defect structures with PBEsol, and then, with r²SCAN+rVV10, the best at each charge that the defect held. A relaxation stops, often at its first step in the second functional, once it is predicted to gain under 4 meV more in the first or 8 meV in the second, and that gain is counted. One that runs out of steps may have up to 50 meV left. The size correction (after Kumagai and Oba) uses a static permittivity of 4.0 to 9.0 by axis. Of three sites it is on the one that is lowest at a charge of +1, by 0.26 and 0.30 eV in PBEsol. Its other charges were started only there, and on another site its levels may differ. Of the four sites that N has, only three were calculated.", "The remaining notes are on the crystal's structure and ground state.", "The gap in r²SCAN+rVV10 is typically 20 to 30% too narrow, by our tests."], "caution": "Some of these results are doubtful; see the notes after them.", "values": {"host_band_gap_eV": 6.2, "stable_charges": [1, -1, -2], "transition_levels": [{"charges": "+1/-1", "above_valence_band_eV": 4.16, "below_conduction_band_eV": 2.04}, {"charges": "-1/-2", "above_valence_band_eV": 6.06, "below_conduction_band_eV": 0.14}], "formation_energy_with_fermi_level_at_valence_band_top_eV": {"+1": -1.51, "0": 2.88, "-1": 6.8, "-2": 12.86}, "formation_energy_with_fermi_level_in_mid_gap_eV": 1.59, "growth_for_these_energies": {"chemical_potentials_from_elements_at_0_K_eV": {"O": -2.25, "N": -0.01}, "in_equilibrium_with": ["elemental C", "solid C₃H₃O₃N₃ from the Materials Project", "solid NH₄CH₂O₂N from the Materials Project", "solid KC₃H₂O₃N₃·H₂O", "solid K₂C₃O₃N₃H"]}, "unpaired_electrons": {"+1": 0, "-1": 0, "-2": 1}, "capture_of_a_carrier": {"charge_before": -1, "captures": "hole", "zero_phonon_line_eV": 3.92, "relaxation_energy_eV": 2.57, "mean_phonon_energy_meV": 80, "huang_rhys_factor": null, "classical_barrier_to_nonradiative_capture_eV": 0.18, "emission_peak_if_radiative_eV": 1.35, "emission_width_at_300_K_eV": 1.12}}, "structure": {"cell": {"a": 10.487, "b": 16.267, "c": 6.841, "beta": 97.97}, "sites": [["K", "4i", 0.3602, 0, 0.2213], ["Ca", "2a", 0, 0, 0], ["C", "4g", 0, 0.3208, 0], ["C", "4h", 0, 0.3141, 0.5], ["C", "8j", 0.1024, 0.1832, 0.5909], ["C", "8j", 0.1032, 0.1901, 0.0906], ["O", "4g", 0, 0.3962, 0], ["O", "4h", 0, 0.3894, 0.5], ["O", "4i", 0.1058, 0, 0.3318], ["O", "4i", 0.1923, 0, 0.8579], ["O", "8j", 0.1997, 0.1476, 0.676], ["O", "8j", 0.1999, 0.1538, 0.1748], ["N", "4g", 0, 0.1489, 0], ["N", "4h", 0, 0.1414, 0.5], ["N", "8j", 0.1009, 0.2681, 0.59], ["N", "8j", 0.1005, 0.2751, 0.0911], ["H", "8j", 0.0753, 0.0482, 0.398], ["H", "8j", 0.1787, 0.2986, 0.6681], ["H", "8j", 0.1776, 0.306, 0.1687], ["H", "8j", 0.2018, 0.0487, 0.7766]], "relaxed_in": "r²SCAN+rVV10", "starting_structure": "a measured one from the Crystallography Open Database"}, "ground_state": {"method": "r²SCAN+rVV10", "program": "our DFT code", "energy_above_hull_meV_per_atom": 6, "magnetic_order": "none"}, "notes_on_the_results": {"notes": ["Aligned by the mean electrostatic potential, HSE06's valence-band top lies 0.70 eV below r²SCAN+rVV10's, and its conduction-band bottom 0.47 eV above r²SCAN+rVV10's, whose gap is 5.03 eV with the supercell's settings. Unless it is said below, a deep level stays put while those edges move, so its depth changes by that edge's shift.", "The formation energies and levels are from single points in our DFT code with r²SCAN+rVV10, at the same k-point, on the structures that VASP relaxed: the perfect cell's and the defect's at charges of +1, 0, −1, −2 and −3. The elements' energies are our DFT code's too, as the chemical potentials are. The structures, the spins, the orbitals that decide which states count and the relaxation that follows a capture are VASP's. So are r²SCAN's own gap and band edges above, and the energy by which the perfect crystal traps a carrier, which therefore compares only roughly with the energies here.", "The level (+1/−1) takes more than one electron at once (negative U), and there the charge 0 lies 0.24 eV higher.", "At a charge of +1, it has 2 C at 1.39 Å, where N had 2 C at 1.35 Å. At a charge of −1, it has 1 C at 1.28 Å, where N had 2 C at 1.35 Å (of which 1 C is now 2.06 Å away), and lies 0.4 Å off the site, and 2 C atoms have moved 0.8 to 0.9 Å off their sites. At a charge of −2, with one unpaired electron and 49% of the atoms' spin on one C, it has 1 C at 1.26 Å, where N had 2 C at 1.35 Å (of which 1 C is now 2.47 Å away), and lies 0.8 Å off the site, and 2 C atoms have moved 0.8 to 0.9 Å off their sites.", "By these energies the crystal can't form from H₂, N₂ and O₂ at 1000 K and 1 bar (−0.71 eV for H, −1.03 eV for N and −1.10 eV for O), so, of the growths that its competing phases allow, the one that needs the least of those gases is taken, whether or not it is the best. These energies put the crystal 4 meV per atom above its competing phases of other formulas, which is within the functional's error, so it is taken as level with them, which narrows the chemical potentials' range or fixes them.", "At a charge of −1 the defect can capture a hole from the valence-band top, which frees 3.92 eV. The atoms then move, by 5.6 amu^½ Å in mass-weighted distance, and give 2.57 eV to phonons, so the emission peaks at 1.35 eV. Of that relaxation, 0.35 eV is the correction for the cell's size, mostly for the ions' polarisation beyond it. The motion and its forces are only those within the cell. By the forces that set off that motion, the phonons' mean energy is 80 meV, and so the Huang–Rhys factor is 32. That makes the band 1.07 eV wide at half its height in the cold, and 1.12 eV at 300 K. The two states' parabolas cross 0.18 eV up, which is the classical barrier to capture without light. Any error in HSE06's gap passes into these energies. This capture is at the level (0/−1), 3.92 eV above the valence-band top and 2.28 eV below the conduction-band bottom. That isn't among the levels above, since the state at a charge of 0 misses being stable by 0.24 eV where it comes nearest. In that state, with one unpaired electron and 73% of the atoms' spin on one C and one O, it has 2 C at 1.33 to 1.57 Å, where N had 2 C at 1.35 Å. Stiff modes rule the phonons' mean energy, and far softer ones the atoms' motion, so that Huang–Rhys factor can't be trusted. The hole is taken from its band's edge, though by this method it first traps itself in this crystal, by 0.64 eV, which would lower the zero-phonon line by as much. In our tests in GaN, this method's emission peaks were 0.15 to 0.9 eV too low.", "That near the conduction-band bottom, and at so high a charge, (−1/−2) may not lie in the gap at all, given the error of the correction for the cell's size.", "With the Fermi level at the valence-band top, the formation energy is 20.69 eV at a charge of −3. By these runs that charge is never stable, and in a larger cell the defect may not keep it.", "With the Fermi level less than 1.51 eV above the valence-band top its energy is below zero, so it would form until it had pushed the Fermi level back.", "The level (−1/−2) lies inside r²SCAN's own conduction band, and would leave the gap if it moved with that edge to HSE06's. By this method, the last electron at a charge of −2 is bound hardly more deeply, if at all, than one that traps itself in the perfect crystal, which gains 0.90 eV with its self-interaction avoided. So it may belong or pass to the host, and that charge may not be stable. Only the nearest neighbours are listed, so longer bonds may be left out. HSE06 often makes so wide a gap too narrow, by a few tenths of an eV or, in the widest, by over 2 eV, so levels may lie further from one edge or both than is given, and one just inside the true gap may be missed. The edges' error also passes into the formation energies of charged states, and of those with a shallow or localised carrier."]}, "run_times": {"this_property": ["Our DFT code, r²SCAN single point, 2 runs (59 atoms): 14 s (24 k-points) and 21 s (80 k-points) on 16 vCPUs (AMD EPYC).", "Our DFT code, r²SCAN single point with band energies, 3 runs (59 atoms): from 17 s (24 k-points, bands at 32 k-points) to 23 s (36 k-points, bands at 4 k-points) on 16 vCPUs, summing to 62 s.", "Our DFT code, HSE06 single point with band energies (59 atoms, 12 k-points, bands at 3 k-points): 5.1 min on 16 vCPUs (Intel Xeon).", "Our DFT code, r²SCAN DFPT Γ-point phonons, permittivity and Born charges with their ground state (59 atoms, 24 k-points, further k-points of its own for the field's response): 4.2 min on 16 vCPUs (Intel Xeon).", "pydefect, finite-size charge corrections, 22 runs: 2 to 4 s each on 4 vCPUs, summing to 63 s.", "Our DFT code, r²SCAN+rVV10 single point, 6 runs (118 atoms, 1 k-point): from 27 s (charged cell) to 1.8 min (spin-polarised, charged cell) on 4 vCPUs (Intel Xeon), summing to 4.6 min.", "Our DFT code, r²SCAN+rVV10 single point with band energies (59 atoms, 36 k-points, bands at 4 k-points): 53 s on 4 vCPUs (Intel Xeon).", "Its runs, timed or not, include those on the perfect crystal, and any on an element, but not those behind its hull of competing phases."]}}